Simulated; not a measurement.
{"formula": "Mg5Ag6", "space_group": "Immm", "property": "plasma frequency and Fermi velocity", "method": {"name": "r²SCAN", "program": "The DFT code and BoltzTraP2 26.3.1", "known_error": "In our tests on 28 metals, its plasma frequencies missed the measured ones by 13% in the median and were mostly too high, most of all in the magnets Fe and FeSn, at 1.7 and 2.6 times the measured."}, "notes": ["BoltzTraP2 interpolated the bands from 3306 irreducible k-points. The sums over the Fermi surface are at 300 K, without spin–orbit coupling. The plasma frequency is Drude's, unscreened. All electrons are taken to have one mean free path λ, which isn't calculated. Correlations that make electrons heavier are left out."], "values": {"plasma_frequency_eV": 6.73, "rms_fermi_velocity_1e5_m_per_s": 10.1, "resistivity_times_mean_free_path_1e-16_ohm_m2": 11.6, "lowest_plasma_frequency_eV": 6.19, "highest_plasma_frequency_eV": 7.09, "resistivity_times_mean_free_path_along_best_axis_1e-16_ohm_m2": 10.6, "resistivity_times_mean_free_path_along_worst_axis_1e-16_ohm_m2": 13.2}, "structure": {"cell": {"a": 4.624, "b": 6.501, "c": 13.693}, "sites": [["Mg", "2a", 0, 0, 0], ["Mg", "4i", 0, 0, 0.3131], ["Mg", "4j", 0.5, 0, 0.1628], ["Ag", "4h", 0, 0.2204, 0.5], ["Ag", "8l", 0, 0.2799, 0.1462]], "relaxed_in": "r²SCAN", "starting_structure": "a calculated one from the Alexandria database"}, "ground_state": {"method": "r²SCAN", "program": "dft", "energy_above_hull_meV_per_atom": 89, "magnetic_order": "none"}, "notes_on_the_results": {"notes": ["The plasma frequency is 7.09 eV along b, 6.87 along a and 6.19 along c, with a root mean square of 6.73. On their own k-mesh, these sums have 0.32 states per eV and atom at the Fermi level.", "The resistivity times λ is 10.6 × 10⁻¹⁶ Ω m² along b, 11.2 along a and 13.2 along c, with a harmonic mean of 11.6."]}, "run_times": {"this_property": ["r²SCAN single point with band energies, 13 runs (11 atoms, 240 k-points): from 10 s (bands at 66 k-points) to 46 s (bands at 827 k-points) on 16 vCPUs, summing to 5.3 min.", "BoltzTraP2, band interpolation and Boltzmann transport, 4 runs (11 atoms, 6 bands): from 10 s (66 irreducible k-points) to 14 s (1,178 irreducible k-points) on 4 vCPUs (AMD EPYC), summing to 45 s.", "BoltzTraP2, band interpolation and Boltzmann transport (11 atoms, 6 bands, 3,306 irreducible k-points): 56 s on 32 vCPUs (AMD EPYC).", "Together these used 2.0 vCPU-hours."]}}